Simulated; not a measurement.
{"molecule": "RuMe3", "what": "The cross section and rate for the ionisation of trimethylruthenium by electrons, with its polarisability, in the gas", "formula": "C3H9Ru", "ligands": {"Me": "methyl"}, "about": "Each species is calculated as one molecule in vacuum, in its lowest form found. Molecules are chosen to fill series, and some have never been made.", "series": ["The ions of MMe3, in the gas", "The ions of RuX3, in the gas", "The ions of RuMeₙ, in the gas", "The ions of RuMe₃₋ₙFₙ, in the gas", "The ions of RuMe₃₋ₙClₙ, in the gas"], "method": {"structure": "The lowest form found of the neutral, a doublet, from starts that the learned potential OrbMol-v2 proposed. It was relaxed in ωB97X-D3(BJ), in PySCF.", "cross_section": "The binary-encounter-Bethe (BEB) model of Kim and Rudd (Phys. Rev. A 50, 3954), a formula with no fitted constant, on the binding and kinetic energies of Hartree–Fock orbitals from PySCF 2.15.1. Those are in def2-TZVP. The level with the largest share (96%) of the orbital that ωB97X-D3(BJ)'s ion lacks is moved to ωB97M-V's vertical ionisation energy, as is any that lies above that, and the others keep Hartree–Fock's energies, which are often too deep. The rates depend strongly on those levels, so they're rougher than the peak. It's the total over all the ions that a collision gives, but leaves out excitation followed by autoionisation. Orbitals of like energies are listed together. Atoms beyond Ne have that basis uncontracted, and SBKJC core potentials, after Huo and Kim (Chem. Phys. Lett. 319, 576). Ionisation from those cores is left out.", "on_G₀W₀'s_levels": "The same sum, on ωB97X-D3(BJ)'s orbitals in that basis, with their binding energies from PySCF's G₀W₀ (density-fitted, by analytic continuation), and with no level moved. Each estimates a band of the photoelectron spectrum, without spin–orbit coupling, though beyond about 20 eV a real band often breaks up into satellites. Levels that DFT puts deeper than 40 eV only keep DFT's energies, and are marked so. A level's make-up is Löwdin's, in the free atoms' orbitals. Each spin has levels of its own, which only roughly stand for the ion's multiplets.", "dipole_and_polarisability": "ωB97M-V without its VV10 term, in PySCF, with all electrons in x2c-TZVPPall and diffuse functions. The polarisability is the electronic part alone, from the dipole in small static fields."}, "checks_against_measurements": ["On 1 measured peak cross section of a transition metal's compound, BEB on Hartree–Fock's levels is off by 0.30 Å² (2.0%), but that is too few to judge. BEB on G₀W₀'s levels is off by 9.7%.", "The rates, and the cross sections away from the peak, aren't checked.", "On 23 measured first photoelectron bands of transition metals' compounds (mostly closed shells), G₀W₀ is off by a mean of 0.25 eV (2.6%) and at most 0.7 eV, which passes the limit of 5% that was set beforehand. Their deeper levels aren't checked.", "On 16 measured polarisabilities (of hydrides, halides, three metallocenes and OsO4), ωB97M-V is off by a mean of 0.31 Å³ (3.6%), which passes the limit of 6% that was set beforehand, as do its trends. It had no case like this one, so this counts as unchecked."], "vertical_ionisation_energy_eV": {"ωB97M-V": 7.55, "PBE0-D3(BJ)": 7.37, "r²SCAN-D4": 7.29, "B2GP-PLYP-D3(BJ)": 7.48, "CCSD(T)": 7.49}, "Hartree–Fock_orbitals_[binding_eV,kinetic_eV,electrons]": [[9.1, 31.3, 1], [10.1, 63.9, 2, "moved to the ionisation energy"], [10.8, 31.0, 1], [10.8, 63.7, 2], [11.5, 41.8, 2], [11.7, 46.0, 2], [12.0, 57.3, 1], [14.2, 26.1, 2], [14.5, 25.9, 4], [14.9, 24.5, 1], [15.3, 29.4, 5], [24.4, 33.9, 5], [24.8, 33.0, 1], [58.4, 60.0, 3], [61.0, 59.7, 3], [86.1, 37.3, 1], [88.2, 37.1, 1], [304.7, 436.0, 6]], "BEB_cross_section_Å²": {"8 eV": 0.0687, "10 eV": 0.463, "12 eV": 1.15, "15 eV": 2.78, "20 eV": 6.38, "30 eV": 11.1, "50 eV": 14.8, "70 eV": 15.5, "100 eV": 15.0, "200 eV": 11.9, "500 eV": 7.03, "1000 eV": 4.27}, "its_peak": {"eV": 72, "Å²": 15.5}, "BEB_rate_coefficient_for_Maxwellian_electrons_m³_per_s": {"kT = 2 eV": {"value": 6.7e-16, "with_the_methods'_highest_and_lowest_ionisation_energies": [6.7e-16, 7.5e-16]}, "kT = 3 eV": {"value": 4.3e-15, "with_the_methods'_highest_and_lowest_ionisation_energies": [4.3e-15, 4.6e-15]}, "kT = 5 eV": {"value": 2.4e-14, "with_the_methods'_highest_and_lowest_ionisation_energies": [2.4e-14, 2.5e-14]}, "kT = 10 eV": {"value": 1.2e-13, "with_the_methods'_highest_and_lowest_ionisation_energies": [1.2e-13, 1.2e-13]}}, "on_G₀W₀'s_levels": {"G₀W₀_levels_[binding_eV,kinetic_eV,electrons,make-up]": [[7.7, 64.1, 2, "87% Ru 4d"], [8.1, 64.4, 2, "86% Ru 4d"], [8.3, 46.1, 1, "48% Ru 4d, 33% C 2p"], [9.9, 32.5, 1, "76% C 2p"], [10.2, 44.7, 1, "51% C 2p, 37% Ru 4d"], [10.5, 45.4, 2, "51% C 2p, 41% Ru 4d"], [10.7, 46.6, 2, "48% C 2p, 44% Ru 4d"], [13.4, 26.8, 4, "57% C 2p, 38% H 1s"], [13.6, 26.7, 2, "57% C 2p, 37% H 1s"], [14.0, 26.5, 4, "55% C 2p, 33% H 1s"], [14.0, 27.5, 2, "53% C 2p, 32% H 1s"], [21.5, 34.7, 6, "52% C 2s, 40% H 1s"], [51.9, 60.2, 3, "98% Ru 4p", "DFT's"], [52.8, 60.1, 3, "98% Ru 4p", "DFT's"], [75.8, 37.4, 2, "95% Ru 4s", "DFT's"], [279.0, 435.6, 6, "99% C 1s", "DFT's"]], "BEB_cross_section_Å²": {"8 eV": 0.0452, "10 eV": 0.753, "12 eV": 1.96, "15 eV": 4.24, "20 eV": 8.35, "30 eV": 13.6, "50 eV": 17.4, "70 eV": 18.0, "100 eV": 17.3, "200 eV": 13.6, "500 eV": 7.94, "1000 eV": 4.8}, "its_peak": {"eV": 68, "Å²": 18.0}, "BEB_rate_coefficient_for_Maxwellian_electrons_m³_per_s": {"kT = 2 eV": 1e-15, "kT = 3 eV": 6.3e-15, "kT = 5 eV": 3.3e-14, "kT = 10 eV": 1.5e-13}, "agreement": "Its first level, at 7.68 eV, is 2% above ωB97M-V's vertical ionisation energy without its spin–orbit shift. Its peak is 16% above that on Hartree–Fock's levels, and its rate at kT = 3 eV is 46% above theirs."}, "in_ωB97M-V": {"dipole_moment_D": 1.09, "mean_polarisability_Å³": 12.8}, "atoms_in_ωB97X-D3(BJ)_Å": "Ru 0.000 0.000 0.000; C 0.114 -1.335 1.475; H -0.012 -2.366 1.099; H 1.100 -1.255 1.973; H -0.674 -1.130 2.226; C 1.412 -0.441 -1.335; H 2.410 -0.355 -0.862; H 1.363 0.273 -2.180; H 1.293 -1.466 -1.728; C -1.772 -0.214 -0.887; H -2.580 0.002 -0.161; H -1.855 0.503 -1.727; H -1.909 -1.238 -1.279", "run_times": ["ωB97X-D3(BJ) relaxations of a neutral species, with its vibrations, and its single points in four functionals and with spin–orbit coupling, and its ions at that structure, its Hartree–Fock orbitals and its dipole in small fields, in PySCF (13 atoms): 1,043 s on 4 vCPUs (Intel Xeon).", "ωB97X-D3(BJ) single points of a neutral and its cation, with the neutral's Hartree–Fock orbitals and G0W0 levels, in PySCF (13 atoms): 91 s on 4 vCPUs (Intel Xeon)."]}